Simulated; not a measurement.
{"formula": "Li3Pu2Br8", "space_group": "P-1", "property": "effective masses", "method": {"name": "r²SCAN+rVV10 without spin–orbit coupling or phonons, as the bare bands' conductivity masses, averaged over each edge's carriers at 300 K", "program": "The DFT code and BoltzTraP2 26.3.1"}, "notes": ["A carrier's mass is the harmonic mean over directions.", "The distance to the next band is the least at one k-point, among the states within 0.1 eV of the edge.", "A density-of-states mass is that of one band with both spins which would hold as many carriers.", "The moments are held in their order, which a real crystal may have lost at 300 K. Another order, even of nearly the same energy, can halve or double a heavy mass.", "Values are capped at 50 mₑ. A heavier mass is only rough, and the interpolation's noise can make it far too light.", "In reality an actinide's 5f bands are much changed by spin–orbit coupling and by correlation, which are left out, so the figures for any edge that is made of them are only a rough guide.", "Coordinates of k are in the reciprocal axes of the conventional cell.", "The remaining notes are on the crystal's structure and ground state.", "A partly filled 5f shell has several states in r²SCAN, and a calculation can end in one that is up to 0.1 eV per atom above the lowest, with another gap and another ranking of the magnetic orders. An order of the 5f electrons can distort a crystal far more here than it really does: in our tests it strained a cubic one by 3.5%. In our tests, r²SCAN put plutonium's dihalides, Pu₂Cl₅ and Pu₂Br₅ 50 to 150 meV per atom below mixtures of the metal and the trihalide. That is doubtful, since a study of the phase diagram of Pu and PuCl₃ found no lower chloride (Los Alamos report LADC-5728).", "r²SCAN puts the filled 5f levels of plutonium too high and the empty ones too low, so the real gap may be much wider than r²SCAN's, as it was by 1.5 to 2 eV in our tests of three dioxides.", "With spin–orbit coupling a gap in r²SCAN+rVV10 is usually too narrow, so it needn't be nearer the real one than the gap without.", "r²SCAN+rVV10 can choose the wrong magnetic order, or give one to a crystal that really has none."], "caution": "Some of these results are doubtful; see the notes after them.", "structure": {"cell": {"a": 6.801, "b": 7.749, "c": 8.141, "alpha": 116.48, "beta": 106.25, "gamma": 90.46}, "sites": [["Li", "1a", 0, 0, 0], ["Li", "2i", 0.4966, 0.255, 0.9936], ["Pu", "2i", 0.1863, 0.7388, 0.4879], ["Br", "2i", 0.0851, 0.6425, 0.7739], ["Br", "2i", 0.0898, 0.1208, 0.7646], ["Br", "2i", 0.4078, 0.0964, 0.2139], ["Br", "2i", 0.4322, 0.6014, 0.231]], "relaxed_in": "r²SCAN+rVV10", "starting_structure": "a calculated one from the Alexandria database"}, "values": {"electron_mass_mₑ": "over 50", "electron_masses_by_direction_mₑ": {"at 4° from b": 48, "at 20° from [101]": "over 50", "at 18° from [1−1−1]": "over 50"}, "electron_density_of_states_mass_mₑ": 16, "effective_density_of_conduction_states_at_300_K_per_cm3": 1.6e+21, "conduction_bottom_at": "zone-boundary point k = (0.5, 0.5, −0.5)", "distance_to_the_next_conduction_band_of_its_spin_eV": 0.3, "distance_to_the_conduction_bottom_of_the_other_spin_eV": 1.83, "hole_mass_mₑ": "over 50", "hole_masses_by_direction_mₑ": {"along a": "over 50", "at 17° from c": "over 50", "normal to the ac plane": "over 50"}, "hole_density_of_states_mass_mₑ": 15, "effective_density_of_valence_states_at_300_K_per_cm3": 1.5e+21, "valence_top_at": "zone-boundary point k = (0.5, 0, 0)", "distance_to_the_next_valence_band_of_its_spin_eV": 0.27, "distance_to_the_valence_top_of_the_other_spin_eV": 2.81}, "ground_state": {"method": "r²SCAN+rVV10", "program": "dft", "energy_above_hull_meV_per_atom": 51, "magnetic_order": "ferromagnetic", "kind_of_order_is_decided_in_this_method": false}, "notes_on_the_results": {"notes": ["Spin–orbit coupling, which is left out, takes much of r²SCAN+rVV10's gap, so the real masses may be far from these, and even several times lighter.", "Electrons, whose edge lies at the zone-boundary point k = (0.5, 0.5, −0.5): 48.4 mₑ at 4° from b, 230 at 20° from [101] and 490 at 18° from [1−1−1], with a harmonic mean of 110. Their density-of-states mass, that of one band with both spins which would hold as many carriers as all their valleys do, is 15.9 mₑ. At the edge's own wavevector, the next band of its spin lies 0.31 eV higher. Among the states within 0.1 eV of the edge, that vertical distance falls to about 0.30 eV. The other spin's edge lies about 1.83 eV higher.", "The valence band comes within 0.02 eV of its top at the zone-boundary point k = (0.5, 0.5, −0.5) too.", "Holes, whose edge lies at the zone-boundary point k = (0.5, 0, 0): 54 mₑ along a, 530 at 17° from c and 1000 normal to the ac plane, with a harmonic mean of 140. Their band comes within 0.02 eV of that edge at the zone-boundary point k = (0.5, 0.5, −0.5), where the gap counts as direct. Their density-of-states mass, that of one band with both spins which would hold as many carriers as all their valleys do, is 15.2 mₑ. At the edge's own wavevector, the next band of its spin lies 0.31 eV lower. Among the states within 0.1 eV of the edge, that vertical distance falls to about 0.27 eV. The other spin's edge lies about 2.81 eV lower.", "HSE06 puts the conduction bottom at zone-boundary point k = (0, 0.5, 0), so the electrons' masses may differ from these.", "The gap of these bands, 0.14 eV, is well under HSE06's, 0.36, so their edges may be other states than the real ones, or have other shapes.", "The remaining notes are on the crystal's structure and ground state.", "The crystal's relaxation began in space group C2/m with 13 atoms in the primitive cell, and didn't keep that symmetry.", "The ground state's moments on plutonium are the spins alone, without the orbital moments that spin–orbit coupling brings. The real moments on plutonium, and their order, may be quite different, or they may vanish.", "The magnetic order is undecided, since the lowest states are too close to rank with confidence."], "on_the_method": {"known_error": "We have no test on magnets or on bands as narrow as its electrons' and holes', whose masses depend strongly on the functional, and whose real carriers often hop as small polarons."}}, "run_times": {"this_property": ["r²SCAN+rVV10 single point with band energies, 5 runs (13 atoms, 120 k-points, spin-polarised): from 6.6 min (bands at 2 k-points) to 10 min (bands at 320 k-points) on 16 vCPUs (Intel Xeon), summing to 42 min.", "BoltzTraP2, band interpolation and Boltzmann transport (13 atoms, 7 bands, 76 irreducible k-points): 5 s on 4 vCPUs (AMD EPYC).", "Together these used 11 vCPU-hours."]}}